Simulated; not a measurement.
{"property": "hyperfine couplings of a paramagnetic defect, as ESR and ENDOR would see them", "host": "SiGe, ordered as zinc blende (the real alloy is random)", "formula": "SiGe", "defect": "B on a site of Ge next to a vacancy of Si", "symbol": "B_Ge–v_Si", "charge": 0, "spin_S": "1/2", "method": "Every coupling is calculated by DFT, and not measured, in the plane-wave PAW program VASP 6.6.1 (a patched build), with the tensors as in Szász, Hornos, Marsman and Gali (Phys. Rev. B 88, 075202). Each is under its method's name: the screened hybrid HSE06; DD-PBE0, an unscreened hybrid with a share of 1/ε∞ = 0.081 of exact exchange (with ε∞ from HSE06 in our DFT code); the meta-GGA r²SCAN; or the GGA PBEsol. With less exact exchange a trapped carrier tends to spread further. The cell has 216 sites, on r²SCAN's lattice from our DFT code, with the Γ point alone, a cutoff of 400 eV and the PAW files B, Ge_GW and Si_GW. The starting structure and the spin came from an earlier search over sites, shapes and spins, in r²SCAN and HSE06 in our DFT code. HSE06 relaxed it at that spin, aiming at forces under 0.05 eV/Å. Each method was then made self-consistent at that one structure and spin, from HSE06's orbitals. To show the one k-point's error, which is probably smaller in the hybrids, PBEsol was also run on a 2×2×2 Monkhorst–Pack mesh. The contact term includes VASP's perturbative term for the core's polarisation at B, which VASP finds with a GGA's potential in every method. It leaves out the frozen core's polarisation at Ge and Si. No quadrupole coupling is given for Ge, as the field gradient there depends too much on the PAW file or on spin–orbit coupling. The calculation is scalar-relativistic, with no spin–orbit coupling, and so has no g shift and no orbital term. It has no vibrations either. Nuclear spins, moments and abundances are from EasySpin's table, after Stone (IAEA INDC(NDS)-0658 and 0650).", "lab_check": "For nuclei other than transition-metal guests' own, the method passed its check against 73 measured couplings of 45 centres: HSE06's median error in a coupling's size was 7%, with 65 within 30%. DD-PBE0's was 7%, r²SCAN's 10% and PBEsol's 19%. HSE06's median error in 16 measured quadrupole couplings' sizes was 8%, and 58 of 71 centres had the point group of their source's model. Signs weren't checked, and many of the measured values were read from abstracts or from others' tables. Another 8 measured centres have no finished calculation.", "known_error": "In tests in HSE06 on a few centres, the largest coupling of the atom with the most spin changed by up to 7% in a cell twice as large (5 centres, in SiC, AlN, Si₃N₄ and HfO₂), by up to 3% with a higher cutoff and finer grids (9 centres), and by under 1% when relaxed further (10). In the first two of those tests, weaker couplings changed by up to 11% and 6%. All of those were at the Γ point. For five more centres in smaller cells of InGaZnO₄, In₂O₃ and ZnO, three of them at a mean-value point, the higher cutoff and finer grids changed none by over 4%. In narrower gaps the spin reaches further, and the errors are larger: for Se⁺ in Si, in PBEsol, 512 sites on a mesh changed the nearest Si's coupling by about 20%, and a weaker one by over a factor of two. Each PAW file was tested on a few small radicals or free ions, against all-electron X2C in PySCF in the same functional, with the coupling's operator by our own code. Each isotope below has VASP's error in a for the worst test with s-like spin, and for the worst with pure p or d spin, whose a comes from polarisation alone, where there was such a test. Those errors are percentages of the all-electron HSE06 value, and a positive one lies on the side away from zero. With p or d spin, much of r²SCAN's and PBEsol's difference from HSE06 in a is this error in the core's treatment, so b and the atoms' spins compare the functionals more fairly. The field gradients weren't tested in that way. Quadrupole couplings of B, Zn, Ga, Ge and In may be somewhat off. Searching 61 defects again, with three times the random moves, found a lower state at 7 of their 183 stable charges (4%).", "definitions": "Couplings are for H = S·A·I, with the state's whole spin S, and include the sign of the isotope's magnetic moment. The isotropic part a is the contact term. The axial part b is half of the dipolar principal value of largest size, so an axial tensor has a + 2b along its axis and a − b across it. At g = 2, 28.0 MHz splits a line by 1 mT. Vzz is the electric field gradient's principal value of largest size, and η is |Vxx − Vyy|/|Vzz|. In the methods other than HSE06, b and Vzz are from the principal values whose axes lie nearest to HSE06's. An atom's spin is the net spin, in electrons, of all the space that is nearer to it than to any other atom, so a vacancy's is shared among its neighbours. The parts by angular momentum are those within its PAW sphere, which misses much of a diffuse orbital and can take in some of a neighbour's. Places are in Å from the defect's middle. They and the axes are in the Cartesian frame of the primitive cell below. A small v is a vacancy.", "notes": ["In PBEsol on the mesh a level is partly filled, or a filled one lies above an empty one, so there the state isn't a gapped ground state at this spin."], "structure_in_HSE06": {"in_words": "One B lies 0.57 Å from a 4-fold site of Ge, with 3 Si at 2.03 Å. A 4-fold site of Si is empty, 2.97 Å from the B.", "atoms_as_element_x_y_z_spin": ["B -0.86 0.86 0.86 0.00", "Si 0.67 1.80 1.81 0.00", "Si -1.80 -0.67 1.81 0.00", "Si -1.80 1.80 -0.67 0.00", "Ge 2.03 0.29 -2.21 0.05", "Ge -0.29 -2.03 -2.21 0.05", "Ge 2.23 -2.23 0.48 0.45"]}, "spin_on_all_atoms_by_element": {"HSE06": {"B": 0.0, "Ge": 0.72, "Si": 0.28}, "DD-PBE0": {"B": 0.0, "Ge": 0.68, "Si": 0.32}, "r²SCAN": {"B": 0.0, "Ge": 0.71, "Si": 0.29}, "PBEsol": {"B": 0.01, "Ge": 0.64, "Si": 0.35}, "PBEsol on the mesh": {"B": 0.02, "Ge": 0.65, "Si": 0.34}}, "isotopes": {"¹¹B": {"I": "3/2", "γ/2π_MHz/T": 13.663, "Q_barn": 0.04059, "natural_abundance_percent": 80.1, "tests_on_radicals": {"with s-like spin": {"all_electron_a_in_HSE06_MHz": 375, "VASP's_error_percent": {"HSE06": 1, "r²SCAN": 2, "PBEsol": 4}}, "with pure p spin": {"all_electron_a_in_HSE06_MHz": -22.0, "VASP's_error_percent": {"HSE06": 99, "r²SCAN": -81, "PBEsol": 5}}, "VASP's_error_in_b_in_HSE06_percent": 2}}, "⁷³Ge": {"I": "9/2", "γ/2π_MHz/T": -1.49, "Q_barn": -0.19, "natural_abundance_percent": 7.73, "tests_on_radicals": {"with s-like spin": {"all_electron_a_in_HSE06_MHz": -209, "VASP's_error_percent": {"HSE06": 1, "r²SCAN": -2, "PBEsol": 1}}, "with pure p spin": {"all_electron_a_in_HSE06_MHz": -60.2, "VASP's_error_percent": {"HSE06": -3, "r²SCAN": -14, "PBEsol": 0}}, "VASP's_error_in_b_in_HSE06_percent": 1}}, "²⁹Si": {"I": "1/2", "γ/2π_MHz/T": -8.465, "natural_abundance_percent": 4.6832, "tests_on_radicals": {"with s-like spin": {"all_electron_a_in_HSE06_MHz": -416, "VASP's_error_percent": {"HSE06": 1, "r²SCAN": -5, "PBEsol": 2}}, "with pure p spin": {"all_electron_a_in_HSE06_MHz": -145, "VASP's_error_percent": {"HSE06": 3, "r²SCAN": -15, "PBEsol": 8}}, "VASP's_error_in_b_in_HSE06_percent": -1}}}, "about_the_shells": "No symmetry was imposed on the runs. The approximate point group has those of the crystal's operations that keep the nearby atoms within 0.07 Å (0.2 Å in a flexible network, if its bonds match), and the main spins and their couplings within 15%, in HSE06 or on a mesh if one was run. Spins and tensors are averaged over it, since the supercell and its k-point often have less symmetry than the defect. Where they split like nuclei by more than that, the group found is too low. A shell is the nuclei of one element that lie about as far from the defect's middle and whose principal values match within about 5% of the largest, by symmetry or by chance. Its values are their mean, and its place, neighbours and axis are those of one of them. Only the defect's own atoms, those with the most spin and the most strongly coupled are given, and none that lies nearly as close to the defect's image in the next cell. The values are for one frozen structure, whose spin can be gathered on fewer atoms than ESR finds. A real centre that hops or tunnels between like distortions shows their average, and one on another of the host's sites may differ.", "approximate_point_group": "Cs", "shells": [{"nucleus": "¹¹B", "count": 1, "role": "the defect's own", "place_Å": "-0.86 0.86 0.86", "from_the_nearest_atom_with_the_most_spin_Å": 4.38, "neighbours": "3 Si at 2.03 Å", "spin_on_each_atom": {"HSE06": 0.0, "DD-PBE0": 0.003, "r²SCAN": 0.0, "PBEsol": 0.009, "PBEsol on the mesh": 0.016}, "spin_in_its_sphere_in_HSE06": {"p": 0.001}, "isotropic_a_MHz": {"HSE06": 0.04, "DD-PBE0": 0.15, "r²SCAN": 0.36, "PBEsol": 0.88, "PBEsol on the mesh": 1.53}, "core's_part_of_a_in_HSE06_MHz": -0.17, "axial_b_MHz": {"HSE06": 0.49, "DD-PBE0": 0.66, "r²SCAN": 0.72, "PBEsol": 0.84, "PBEsol on the mesh": -0.33}, "principal_values_in_HSE06_MHz": [1.01, -0.58, -0.32], "axis_of_b_in_HSE06": "0.14 -0.14 0.98", "quadrupole_coupling_eQVzz/h_MHz": {"HSE06": 4.02, "DD-PBE0": 3.56, "r²SCAN": 3.67, "PBEsol": 3.13, "PBEsol on the mesh": 3.37}, "η_in_HSE06": 0.01}, {"nucleus": "⁷³Ge", "count": 1, "role": "the one with the most spin in HSE06", "place_Å": "2.23 -2.23 0.48", "neighbours": "3 Si at 2.39 to 2.40 Å", "spin_on_each_atom": {"HSE06": 0.452, "DD-PBE0": 0.378, "r²SCAN": 0.418, "PBEsol": 0.297, "PBEsol on the mesh": 0.289}, "spin_in_its_sphere_in_HSE06": {"s": 0.046, "p": 0.204, "d": -0.001}, "isotropic_a_MHz": {"HSE06": -155, "DD-PBE0": -131, "r²SCAN": -141, "PBEsol": -110, "PBEsol on the mesh": -101}, "axial_b_MHz": {"HSE06": -21.2, "DD-PBE0": -17.8, "r²SCAN": -20.1, "PBEsol": -13.8, "PBEsol on the mesh": -13.4}, "principal_values_in_HSE06_MHz": [-197, -134, -133], "axis_of_b_in_HSE06": "0.56 -0.56 0.60"}, {"nucleus": "⁷³Ge", "count": 2, "caution": "Some of these results are doubtful; see the notes after them.", "place_Å": "2.03 0.29 -2.21", "from_the_nearest_atom_with_the_most_spin_Å": 3.69, "neighbours": "3 Si at 2.41 to 2.48 Å", "spin_on_each_atom": {"HSE06": 0.046, "DD-PBE0": 0.048, "r²SCAN": 0.045, "PBEsol": 0.048, "PBEsol on the mesh": 0.077}, "spin_in_its_sphere_in_HSE06": {"s": 0.009, "p": 0.016, "d": 0.002}, "isotropic_a_MHz": {"HSE06": -32.8, "DD-PBE0": -32.4, "r²SCAN": -35.3, "PBEsol": -32.1, "PBEsol on the mesh": -58.5}, "axial_b_MHz": {"HSE06": -1.93, "DD-PBE0": -2.01, "r²SCAN": -2.01, "PBEsol": -1.98, "PBEsol on the mesh": -2.97}, "principal_values_in_HSE06_MHz": [-36.7, -31.3, -30.4], "axis_of_b_in_HSE06": "-0.45 -0.59 0.67", "notes_on_the_results": {"caution": ["Between the one k-point and the mesh, PBEsol differs by over a third in this shell's largest hyperfine coupling, so every method is rough there."]}}, {"nucleus": "²⁹Si", "count": 2, "place_Å": "0.83 1.86 -3.60", "from_the_nearest_atom_with_the_most_spin_Å": 5.95, "neighbours": "4 Ge at 2.39 to 2.43 Å", "spin_on_each_atom": {"HSE06": 0.031, "DD-PBE0": 0.031, "r²SCAN": 0.032, "PBEsol": 0.031, "PBEsol on the mesh": 0.029}, "spin_in_its_sphere_in_HSE06": {"s": 0.002, "p": 0.012}, "isotropic_a_MHz": {"HSE06": -19.7, "DD-PBE0": -17.7, "r²SCAN": -23.0, "PBEsol": -16.7, "PBEsol on the mesh": -24.0}, "axial_b_MHz": {"HSE06": -4.01, "DD-PBE0": -4.15, "r²SCAN": -4.15, "PBEsol": -4.09, "PBEsol on the mesh": -3.14}, "principal_values_in_HSE06_MHz": [-27.7, -15.9, -15.4], "axis_of_b_in_HSE06": "0.50 -0.60 0.62"}, {"nucleus": "²⁹Si", "count": 2, "place_Å": "0.86 -6.40 4.69", "from_the_nearest_atom_with_the_most_spin_Å": 6.08, "neighbours": "4 Ge at 2.40 to 2.41 Å", "spin_on_each_atom": {"HSE06": 0.02, "DD-PBE0": 0.02, "r²SCAN": 0.021, "PBEsol": 0.019, "PBEsol on the mesh": 0.017}, "spin_in_its_sphere_in_HSE06": {"s": 0.001, "p": 0.007}, "isotropic_a_MHz": {"HSE06": -12.5, "DD-PBE0": -12.5, "r²SCAN": -15.0, "PBEsol": -13.2, "PBEsol on the mesh": -16.5}, "axial_b_MHz": {"HSE06": -2.51, "DD-PBE0": -2.55, "r²SCAN": -2.61, "PBEsol": -2.38, "PBEsol on the mesh": -1.73}, "principal_values_in_HSE06_MHz": [-17.5, -10.2, -9.79], "axis_of_b_in_HSE06": "-0.48 -0.62 0.62"}, {"nucleus": "²⁹Si", "count": 2, "place_Å": "0.87 -3.60 1.91", "from_the_nearest_atom_with_the_most_spin_Å": 2.4, "neighbours": "4 Ge at 2.40 to 2.41 Å", "spin_on_each_atom": {"HSE06": 0.044, "DD-PBE0": 0.043, "r²SCAN": 0.04, "PBEsol": 0.04, "PBEsol on the mesh": 0.036}, "spin_in_its_sphere_in_HSE06": {"s": 0.001, "p": 0.009, "d": 0.004}, "isotropic_a_MHz": {"HSE06": -8.0, "DD-PBE0": -8.27, "r²SCAN": -11.7, "PBEsol": -8.25, "PBEsol on the mesh": -12.7}, "axial_b_MHz": {"HSE06": -4.23, "DD-PBE0": -4.07, "r²SCAN": -4.09, "PBEsol": -3.58, "PBEsol on the mesh": -3.02}, "principal_values_in_HSE06_MHz": [-16.5, -4.89, -2.65], "axis_of_b_in_HSE06": "-0.47 -0.57 0.67"}, {"nucleus": "²⁹Si", "count": 1, "place_Å": "6.41 -6.41 -0.86", "from_the_nearest_atom_with_the_most_spin_Å": 6.06, "neighbours": "4 Ge at 2.40 to 2.41 Å", "spin_on_each_atom": {"HSE06": 0.015, "DD-PBE0": 0.015, "r²SCAN": 0.015, "PBEsol": 0.014, "PBEsol on the mesh": 0.013}, "spin_in_its_sphere_in_HSE06": {"s": 0.001, "p": 0.005}, "isotropic_a_MHz": {"HSE06": -12.4, "DD-PBE0": -12.8, "r²SCAN": -13.9, "PBEsol": -13.4, "PBEsol on the mesh": -11.4}, "axial_b_MHz": {"HSE06": -1.82, "DD-PBE0": -1.68, "r²SCAN": -1.76, "PBEsol": -1.34, "PBEsol on the mesh": -1.37}, "principal_values_in_HSE06_MHz": [-16.0, -10.9, -10.3], "axis_of_b_in_HSE06": "0.60 -0.60 -0.53"}, {"nucleus": "⁷³Ge", "count": 2, "place_Å": "2.24 -5.00 3.30", "from_the_nearest_atom_with_the_most_spin_Å": 3.95, "neighbours": "4 Si at 2.40 to 2.41 Å", "spin_on_each_atom": {"HSE06": 0.035, "DD-PBE0": 0.034, "r²SCAN": 0.034, "PBEsol": 0.03, "PBEsol on the mesh": 0.028}, "spin_in_its_sphere_in_HSE06": {"s": 0.004, "p": 0.018, "d": 0.001}, "isotropic_a_MHz": {"HSE06": -11.5, "DD-PBE0": -10.4, "r²SCAN": -11.9, "PBEsol": -9.41, "PBEsol on the mesh": -10.2}, "axial_b_MHz": {"HSE06": -2.12, "DD-PBE0": -2.0, "r²SCAN": -2.14, "PBEsol": -1.72, "PBEsol on the mesh": -1.47}, "principal_values_in_HSE06_MHz": [-15.8, -9.57, -9.18], "axis_of_b_in_HSE06": "0.55 -0.58 0.60"}], "agreement_between_methods": {"about": "Each is against HSE06. The overlap is 1 − Σ|s − s′|/Σ(|s| + |s′|) over all atoms, and is 1 where their spins are the same. The counts and the mean are over the shells above that have a principal value of 5 MHz or more in HSE06, and the mean is of the changes' sizes, in the principal value whose axis lies nearest to that of HSE06's largest.", "DD-PBE0": {"overlap_of_the_atoms'_spins": 0.92, "shells_with_the_same_sign_of_a": "7 of 7", "same_strongest_shell": true, "mean_change_in_the_largest_principal_value_percent": 5}, "r²SCAN": {"overlap_of_the_atoms'_spins": 0.95, "shells_with_the_same_sign_of_a": "7 of 7", "same_strongest_shell": true, "mean_change_in_the_largest_principal_value_percent": 11}, "PBEsol": {"overlap_of_the_atoms'_spins": 0.82, "shells_with_the_same_sign_of_a": "7 of 7", "same_strongest_shell": true, "mean_change_in_the_largest_principal_value_percent": 10}}, "host_crystal": {"space_group": "F-43m", "primitive_cell_Å": ["2.7734 -2.7734 0.0000", "-2.7734 0.0000 -2.7734", "2.7734 2.7734 0.0000"], "supercell_matrix": [[3, 6, 3], [3, 0, 3], [3, 0, -3]], "nearest_image_Å": 16.6}, "run_times": ["a rough start in PBEsol or PBEsol+U, an HSE06 relaxation, and the couplings in HSE06 and then in the three other methods, and in PBEsol on a mesh, in VASP (215 atoms): 13,970 s on 32 vCPUs (AMD EPYC)."]}